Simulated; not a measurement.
{"title": "First ligand exchange, on amorphous SiO₂ with 4.1 OH per nm²: MgCp₂ binds at O–H and loses Cp as CpH", "sort": "first ligand exchange", "process": "Steps of this sort occur in a precursor's half-cycle of atomic layer deposition. These molecules and this surface are one of many combinations that were calculated for comparison, and need not be a working process.", "equation": "O–H* + MgCp₂ → O–Mg(C₅H₅)* + CpH", "notation": "A star marks what is bound to the surface. Cp is cyclopentadienyl.", "surface": "amorphous SiO₂ with 4.1 OH per nm²", "molecules": ["MgCp₂, bis(cyclopentadienyl)magnesium", "CpH, cyclopentadiene"], "series": [{"series": "on several surfaces: MgCp₂ binds at X–H and loses Cp as CpH", "what_changes": "the surface", "here": "amorphous SiO₂ with 4.1 OH per nm²"}, {"series": "on amorphous SiO₂ with 4.1 OH per nm²: MgCp₂ loses one Cp after another, the first as it arrives from the gas", "what_changes": "the number of ligands already lost", "here": 0}], "method": {"slab": "The slab was cut from a glass that the learned potential PET-MAD-S 1.6 quenched from the melt, and that r²SCAN+rVV10 relaxed to zero stress. Its lower part is held, and the cut bonds there are capped with H or OH. That potential chose which silanols to condense, and annealed the top, and r²SCAN+rVV10 then chose among several forms. This is one patch of 1.5 nm² of one glass, whose sites differ from each other and from other patches'. It has strained small rings, and hollows about 5 Å deep. For this record DFT relaxed all but the 34 held atoms of the slab's 101 (Si₂₉H₁₂O₆₀), in a periodic cell of 12.05 by 12.04 Å at 91° (1.45 nm²) that is 27.5 Å high. Any DFT that went into making the slab beforehand, as for its lattice constants, was done in our DFT code, another plane-wave PAW code.", "dft": "Plane-wave PAW DFT in VASP 6.6.1, with a cutoff of 500 eV, the Γ point alone, Gaussian smearing of 0.01 eV and a dipole correction. Each gas is one molecule in a box, at the same cutoff. The PAW datasets are VASP's C_GW_new, H_GW, Mg, O_GW_new and Si, whose projectors are applied in real space on slabs. Structures were converged on r²SCAN+rVV10's own forces, to 0.03 eV/Å unless a doubt says otherwise, by our optimiser, in which a learned potential only chooses the next point. Each energy is then a single point from a fresh start, with its total moment held at a whole number. Where a closed shell on a slab had orbitals that polarise easily, or a narrow gap, a start with opposed moments was tried too, and a triplet if that won, if the gap was narrow or, in r²SCAN+rVV10, if one atom had filled and empty levels close together. A molecule with a small gap was tried at other total moments. Other methods began from r²SCAN+rVV10's moments, and on a slab kept an open shell's total. The lowest state is given, and that search can miss a lower one. The values in HSE06-D3(BJ), rev-vdW-DF2 and RPBE are such single points on r²SCAN+rVV10's structures, and not those methods' own minima or saddles. RPBE has no dispersion term, so can put a state that dispersion binds, as it does a large adsorbed molecule, far too high. Short launches in RPBE start each run, seed its spins, and print the charges of r²SCAN+rVV10's orbitals, which they then hold still. Their energies and forces, of which VASP can warn, aren't used.", "search": "Paths were searched with the potential PET-MAD (PET-MAD-S 1.6, learned from r²SCAN without spin), with D3(BJ) added. From 24 choices of reacting atoms it relaxed 215 poses with the bonds half made, tried to climb from 32 of them to saddles, and drove the bonds from 20 other starts, and found 45 paths, repeats included. The choices were of these sorts: at an OH bonded to one Si, with that group's own hydrogen; at an OH bonded to one Si, with the proton of a neighbour, an OH bonded to one Si; at an OH bonded to one Si, with that group's own hydrogen, from a start that also touches an OH bonded to one Si. A second learned potential made 186 further searches for saddles and relaxed 200 poses of the adsorbed gas. The path that is given began as the second potential's proposal. 9 of the lowest paths were then tried in DFT. The record gives one that runs downhill from the gas if there is one, and otherwise the lowest, preferring those without side reactions. Each saddle has a negative curvature in DFT, and was followed down on both sides. A lower path, or another reaction altogether, may exist. Any barrier between the gas and the path's start wasn't searched for in DFT.", "clusters": "A value “on a cluster” is the slab's in HSE06-D3(BJ), plus the named method's less HSE06-D3(BJ)'s on C10H18MgO2Si2, which is cut from each structure around the reacting atoms, with H on its 6 cut bonds. A gas is its own cluster. Those runs are PySCF's, all-electron and scalar-relativistic (X2C), with density fitting and no counterpoise correction. The functionals are in x2c-TZVPPall with added diffuse functions, and the VV10 and rVV10 terms are evaluated on densities that were converged without them. Whatever the cluster leaves out, such as most of a molecule's binding by dispersion, stays the hybrid's. As a test of the cut, the change from r²SCAN+rVV10 to HSE06-D3(BJ) in the barrier differs by 0.03 eV between cluster and slab, or 16% of that value. In six other cases, ωB97M-V's values on a cluster lay a mean 0.07 eV (6%) from its values on the whole slab in our DFT code, mostly binding more, and 0.19 eV (25%) for one adsorption.", "zero_point_terms": "They are harmonic, from the vibrations of 17 atoms at and around the reacting bonds, with all the others held. Each is for r²SCAN+rVV10's own states, and needn't suit a method whose value is between others. None is given for a value whose free molecule isn't wholly among those atoms. DFT's are from central differences of 0.03 Å, which soften the turning of an X–H, so that a free H₂'s or HF's reads up to about 200i cm⁻¹. "}, "known_errors": ["This sort of step missed our check against measurements. Against 4 measured apparent activation energies, of silanes with silica's OH and of water with Al–CH₃, with zero-point terms added, r²SCAN+rVV10 was off by 0.27 eV on average (31% of their mean size), and too low in 2. On the same structures the error was 0.26 eV (30%) in HSE06-D3(BJ), 0.28 eV (33%) in rev-vdW-DF2, 0.48 eV (56%) in RPBE. Of 5 differences over 0.3 eV between those cases, r²SCAN+rVV10 had the right sign in 3, and was off by 0.45 eV (55%) on average. One reference was measured in supercritical CO₂, and one is our slope through two measured rates. No barrier of a metal precursor, or on a nitride, was checked. As a rough test of energies, one molecule's ligand exchanges in r²SCAN+rVV10 released this share of a whole cycle's measured heat, which includes the film's condensation: 72% for Al₂O₃. These checks, and any counts of repeated searches, are from calculations in our DFT code, another code. On our DFT code's structures for 81 cases, VASP's barriers and energies differed from that code's by a mean 0.016 eV in r²SCAN+rVV10 (1.4% of their mean size), by 0.009 eV or less in HSE06-D3(BJ) and RPBE (under 1%), and by 0.031 eV in rev-vdW-DF2 (3%). In the 38 quickest of 64 cases that were repeated whole, r²SCAN+rVV10's values differed by a median 0.013 eV (1%). But three of those searches ended with another path or site, and had values up to fourfold, or 1.5 eV, apart.", "In 97 random steps of this kind, searched with one potential, a second search with twice the tries found a path more than 0.1 eV lower, or one with no barrier, in 16, where barriers averaged 0.9 eV. Three slower ones hadn't ended, and neither search can find a mechanism that wasn't among its routes.", "In our DFT code, a finer k-mesh moved barriers and reaction energies by under 0.01 eV on average (under 1%), and by 0.17 eV at most.", "Energies are electronic ones, extrapolated to no smearing, with no zero-point, thermal or entropy terms and no spin–orbit coupling. They hold for this slab and coverage, and the slab's size wasn't varied for this case."], "doubts": ["Some of these results are doubtful; see the notes after them."], "reacting_bonds": {"site_and_mechanism": "at an OH bonded to one Si, with that group's own hydrogen, from a start that also touches an OH bonded to one Si", "bonds_to_form": ["H99–C103", "Mg102–O98"], "bonds_to_break": ["O98–H99"], "pairs_that_the_search_drew_together": ["Mg102–O96"], "bonds_free_to_break_or_stay": ["Mg102–C103", "Mg102–C104", "Mg102–C105", "Mg102–C106", "Mg102–C107"]}, "outcome": "One saddle was found on the path. The path's largest rise is from the path's end to the products apart.", "values": [{"quantity": "barrier", "definition": "The energy of the saddle less that of the path's start.", "eV": {"r²SCAN+rVV10": 0.16, "HSE06-D3(BJ)": 0.2, "rev-vdW-DF2": 0.11, "RPBE": 0.09, "ωB97M-V on a cluster": 0.26}, "agreement": "The slab's 3 methods with dispersion span 0.09 eV, or 56% of r²SCAN+rVV10's value.", "zero_point_term_to_add_eV": {"r²SCAN+rVV10": -0.11}}, {"quantity": "saddle's energy from the gas", "definition": "The energy of the saddle less that of the reactants apart. It's negative where the saddle lies below the gas's level.", "eV": {"r²SCAN+rVV10": -0.98, "HSE06-D3(BJ)": -0.96, "rev-vdW-DF2": -0.98, "RPBE": 0.36, "ωB97M-V on a cluster": -0.85}, "agreement": "The slab's 3 methods with dispersion agree on the sign, and span 0.02 eV, or 2% of r²SCAN+rVV10's value. RPBE, without dispersion, has the opposite sign to r²SCAN+rVV10."}, {"quantity": "reverse barrier", "definition": "The energy of the saddle less that of the path's end.", "eV": {"r²SCAN+rVV10": 0.53, "HSE06-D3(BJ)": 0.62, "rev-vdW-DF2": 0.55, "RPBE": 0.68, "ωB97M-V on a cluster": 0.81}, "agreement": "The slab's 3 methods with dispersion span 0.09 eV, or 17% of r²SCAN+rVV10's value.", "zero_point_term_to_add_eV": {"r²SCAN+rVV10": -0.16}}, {"quantity": "largest rise", "definition": "Each method's own largest rise from one state to a later one, between the reactants and the products, among the states that it calculated. In r²SCAN+rVV10 it's from the path's end to the products apart.", "eV": {"r²SCAN+rVV10": 0.7, "HSE06-D3(BJ)": 0.7, "rev-vdW-DF2": 0.62, "RPBE": 0.36, "ωB97M-V on a cluster": 0.7}, "agreement": "The slab's 3 methods with dispersion span 0.08 eV, or 11% of r²SCAN+rVV10's value.", "zero_point_term_to_add_eV": {"r²SCAN+rVV10": -0.05}}, {"quantity": "adsorption energy", "definition": "The energy of the path's start less that of the reactants apart. It's negative where the gas binds, before it reacts. In that state a ligand has slipped on its centre (Mg102–C103, Mg102–C106 and Mg102–C107 parted). Only places near the reacting sites were searched.", "eV": {"r²SCAN+rVV10": -1.14, "HSE06-D3(BJ)": -1.16, "rev-vdW-DF2": -1.09, "RPBE": 0.27, "ωB97M-V on a cluster": -1.11}, "agreement": "The slab's 3 methods with dispersion agree on the sign, and span 0.07 eV, or 6% of r²SCAN+rVV10's value. RPBE, without dispersion, has the opposite sign to r²SCAN+rVV10."}, {"quantity": "reaction energy", "definition": "The energy of the products apart less that of the reactants apart. It's negative where the step releases energy. The surface after was relaxed from this path's end, and may not be in its lowest form.", "eV": {"r²SCAN+rVV10": -0.81, "HSE06-D3(BJ)": -0.88, "rev-vdW-DF2": -0.9, "RPBE": -0.36, "ωB97M-V on a cluster": -0.96}, "agreement": "The slab's 3 methods with dispersion agree on the sign, and span 0.09 eV, or 11% of r²SCAN+rVV10's value. RPBE, without dispersion, has the same sign as r²SCAN+rVV10."}, {"quantity": "reaction energy to the lowest product found", "definition": "The same equation's energy, to the lowest product of a separate search over sites and conformers, which a learned potential proposed and DFT relaxed. No path to that product was calculated. This case's series take this value. Its route or site, before it relaxed: at an OH bonded to one Si, with that group's own hydrogen, from a start that also touches an OH bonded to one Si. In it O96 is bonded to H97, Si72 and Mg102; O98 is bonded to Si74 and Mg102; Mg102 is bonded to O98, O96, H97, C103, C107, C104, C105 and C106. It's the lower of the two in r²SCAN+rVV10, but in RPBE the product of the plain reaction energy lies lower.", "eV": {"r²SCAN+rVV10": -0.89, "HSE06-D3(BJ)": -0.96, "rev-vdW-DF2": -0.96, "RPBE": -0.32}, "agreement": "The slab's 3 methods with dispersion agree on the sign, and span 0.07 eV, or 8% of r²SCAN+rVV10's value. RPBE, without dispersion, has the same sign as r²SCAN+rVV10."}, {"quantity": "reaction energy before anything leaves", "definition": "The energy of the path's end less that of the reactants apart.", "eV": {"r²SCAN+rVV10": -1.51, "HSE06-D3(BJ)": -1.58, "rev-vdW-DF2": -1.53, "RPBE": -0.32, "ωB97M-V on a cluster": -1.66}, "agreement": "The slab's 3 methods with dispersion agree on the sign, and span 0.07 eV, or 5% of r²SCAN+rVV10's value. RPBE, without dispersion, has the same sign as r²SCAN+rVV10."}, {"quantity": "desorption energy of what leaves", "definition": "The energy of the products apart less that of the path's end. It includes the surface's relaxation afterwards, and no barrier to it was searched for.", "eV": {"r²SCAN+rVV10": 0.7, "HSE06-D3(BJ)": 0.7, "rev-vdW-DF2": 0.62, "RPBE": -0.04, "ωB97M-V on a cluster": 0.7}, "agreement": "The slab's 3 methods with dispersion agree on the sign, and span 0.08 eV, or 11% of r²SCAN+rVV10's value. RPBE, without dispersion, has the opposite sign to r²SCAN+rVV10.", "zero_point_term_to_add_eV": {"r²SCAN+rVV10": -0.05}}], "rate_constants": {"about": "log₁₀ of rates in s⁻¹ over one saddle at one site, by harmonic transition-state theory. Each takes its method's energies, and r²SCAN+rVV10's quantum vibrations of the atoms that the zero-point terms cover, with those under 50 cm⁻¹ raised to that. The spread is that of the methods with dispersion. It isn't the whole error, since tunnelling, other paths, anharmonic motion and the other atoms' entropy are left out. None is given where a barrier is too low for the theory, or from a molecule that the method binds by under 3kT. They haven't been checked against measurements, and aren't rates of growth or etching.", "tables": [{"of": "From the path's start over the saddle. The molecule can desorb instead, so this doesn't rank gases by how readily they react. The products lie above this saddle, so the whole step can be far slower.", "rates": [{"celsius": 100, "log10_per_second": {"r²SCAN+rVV10": null, "HSE06-D3(BJ)": null, "rev-vdW-DF2": null, "RPBE": null, "ωB97M-V on a cluster": 11.3}}, {"celsius": 200, "log10_per_second": {"r²SCAN+rVV10": null, "HSE06-D3(BJ)": null, "rev-vdW-DF2": null, "RPBE": null, "ωB97M-V on a cluster": 11.8}}, {"celsius": 300, "log10_per_second": {"r²SCAN+rVV10": null, "HSE06-D3(BJ)": null, "rev-vdW-DF2": null, "RPBE": null, "ωB97M-V on a cluster": 12.1}}]}, {"of": "Backwards from the path's end over the saddle. The molecule can desorb instead, so this doesn't rank gases by how readily they react.", "rates": [{"celsius": 100, "log10_per_second": {"r²SCAN+rVV10": 7.6, "HSE06-D3(BJ)": 6.4, "rev-vdW-DF2": 7.4, "RPBE": null, "ωB97M-V on a cluster": 3.9}, "spread_in_decades": 3.7}, {"celsius": 200, "log10_per_second": {"r²SCAN+rVV10": 8.7, "HSE06-D3(BJ)": 7.8, "rev-vdW-DF2": 8.6, "RPBE": null, "ωB97M-V on a cluster": 5.8}, "spread_in_decades": 2.9}, {"celsius": 300, "log10_per_second": {"r²SCAN+rVV10": 9.5, "HSE06-D3(BJ)": 8.7, "rev-vdW-DF2": 9.4, "RPBE": null, "ωB97M-V on a cluster": 7.1}, "spread_in_decades": 2.4}, {"celsius": 400, "log10_per_second": {"r²SCAN+rVV10": 10.0, "HSE06-D3(BJ)": 9.4, "rev-vdW-DF2": 9.9, "RPBE": null, "ωB97M-V on a cluster": 7.9}, "spread_in_decades": 2.1}]}]}, "notes": ["The search met a form of the surface 0.02 eV below the one that it began from, and energies count from the lower. A state that doesn't share that form may be too high by about as much.", "HSE06-D3(BJ)'s exact exchange is on VASP's coarser grid (PRECFOCK = Fast). "], "states": {"about": "All of these are r²SCAN+rVV10's, unless a key names another method. An atom's number is its place in the cell, and a bonded neighbour is any atom within about 1.3 times the sum of the covalent radii, which at a saddle can be a mere contact. Energies count from the surface before the step, with any arriving gas far away. An imaginary wavenumber is from DFT's curvature along a direction that the optimiser's model gave, so its size is roughly a lower limit. Stiff vibrations are the harmonic ones above 1300 cm⁻¹, of the atoms around the reacting bonds alone. A slab's gap and edges are those of the whole thin slab at its k-points, surface states and underside included, so they aren't the material's own. Where a molecule has no bound empty level, its LUMO is a state of its box. The dipole is the whole cell's, and is positive where its positive end is on top. Bader's charges are from VASP's smooth valence density, in basins that critic2 found, and in tests lay up to 0.23 e from those of our DFT code (about 6% of Si's, and 10% of H's). Bader's charges are left out where their basins were doubtful, and on a slab with covalent bonds between like atoms, where their signs can mislead. Hirshfeld's are on another scale, and are usually several times smaller. ", "in_order": [{"state": "the surface before the step", "is": "a minimum", "lengths_Å": {"O98–H99": 0.96}, "stiff_vibrations_per_cm": [3492, 3856], "bonded_neighbours_Å": {"O96": "H97 0.98, Si72 1.61", "O98": "H99 0.96, Si74 1.63", "H99": "O98 0.96"}, "bader_charges_e": {"O96": -1.53, "O98": -1.47, "H99": 0.69}, "hirshfeld_charges_e": {"O96": -0.28, "O98": -0.24, "H99": 0.2}, "gap_eV": {"r²SCAN+rVV10": 6.16, "HSE06-D3(BJ)": 7.28}, "band_edges_from_the_vacuum_eV": {"r²SCAN+rVV10": {"highest_filled": -7.91, "lowest_empty": -1.75}, "HSE06-D3(BJ)": {"highest_filled": -8.86, "lowest_empty": -1.57}}, "dipole_e_Å": -0.37}, {"state": "the arriving gas", "is": "a molecule of MgC₁₀H₁₀", "lengths_Å": {"Mg102–C103": 2.32, "Mg102–C104": 2.32, "Mg102–C105": 2.32, "Mg102–C106": 2.32, "Mg102–C107": 2.32}, "bonded_neighbours_Å": {"Mg102": "10 C at 2.32 to 2.32", "C103": "H108 1.08, C104 1.42, C107 1.42, Mg102 2.32", "C104": "H109 1.08, C105 1.42, C103 1.42, Mg102 2.32", "C105": "H110 1.08, C104 1.42, C106 1.42, Mg102 2.32", "C106": "H111 1.08, C105 1.42, C107 1.42, Mg102 2.32", "C107": "H112 1.08, C103 1.42, C106 1.42, Mg102 2.32"}, "hirshfeld_charges_e": {"Mg102": 0.47, "C103": -0.1, "C104": -0.1, "C105": -0.1, "C106": -0.1, "C107": -0.1}, "homo_lumo_gap_eV": {"r²SCAN+rVV10": 5.28, "HSE06-D3(BJ)": 5.42}}, {"state": "the path's start", "is": "a minimum", "energy_eV": -1.14, "lengths_Å": {"H99–C103": 1.84, "Mg102–O98": 2.07, "O98–H99": 1.01, "Mg102–O96": 2.08, "Mg102–C103": 3.32, "Mg102–C104": 2.59, "Mg102–C105": 2.39, "Mg102–C106": 3.08, "Mg102–C107": 3.57}, "bonded_neighbours_Å": {"O96": "H97 1.00, Si72 1.64, Mg102 2.08", "O98": "H99 1.01, Si74 1.62, Mg102 2.07", "H99": "O98 1.01", "Mg102": "O98 2.07, O96 2.08, C116 2.34, C115 2.37, C117 2.38, C105 2.39, C114 2.43, C113 2.43, C104 2.59", "C103": "H108 1.08, C107 1.41, C104 1.42", "C104": "H109 1.08, C105 1.42, C103 1.42, Mg102 2.59", "C105": "H110 1.09, C104 1.42, C106 1.43, Mg102 2.39", "C106": "H111 1.09, C107 1.40, C105 1.43", "C107": "H112 1.08, C106 1.40, C103 1.41"}, "hirshfeld_charges_e": {"O96": -0.25, "O98": -0.25, "H99": 0.12, "Mg102": 0.46, "C103": -0.1, "C104": -0.09, "C105": -0.11, "C106": -0.1, "C107": -0.08}, "gap_eV": {"r²SCAN+rVV10": 3.48, "HSE06-D3(BJ)": 4.1}, "dipole_e_Å": -0.67}, {"state": "the saddle", "is": "a saddle", "energy_eV": -0.98, "lengths_Å": {"H99–C103": 1.39, "Mg102–O98": 2.0, "O98–H99": 1.24, "Mg102–O96": 2.06, "Mg102–C103": 3.25, "Mg102–C104": 2.63, "Mg102–C105": 2.62, "Mg102–C106": 3.31, "Mg102–C107": 3.65}, "angles_deg": {"O98–H99–C103": 164, "Mg102–C103–H99": 45, "H99–O98–Mg102": 97, "C103–Mg102–O98": 53, "C104–Mg102–O98": 77, "C105–Mg102–O98": 96, "C106–Mg102–O98": 81, "C107–Mg102–O98": 59}, "imaginary_wavenumber_per_cm": 920, "bonded_neighbours_Å": {"O96": "H97 0.99, Si72 1.65, Mg102 2.06", "O98": "H99 1.24, Si74 1.59, Mg102 2.00", "H99": "O98 1.24, C103 1.39", "Mg102": "O98 2.00, O96 2.06, C116 2.33, C115 2.36, C117 2.37, C114 2.42, C113 2.43, C105 2.62, C104 2.63", "C103": "H108 1.09, H99 1.39, C107 1.44, C104 1.45", "C104": "H109 1.08, C105 1.39, C103 1.45, Mg102 2.63", "C105": "H110 1.08, C104 1.39, C106 1.44, Mg102 2.62", "C106": "H111 1.08, C107 1.38, C105 1.44", "C107": "H112 1.08, C106 1.38, C103 1.44"}, "hirshfeld_charges_e": {"O96": -0.25, "O98": -0.31, "H99": 0.08, "Mg102": 0.47, "C103": -0.1, "C104": -0.06, "C105": -0.08, "C106": -0.08, "C107": -0.05}, "gap_eV": {"r²SCAN+rVV10": 3.98, "HSE06-D3(BJ)": 4.6}, "dipole_e_Å": -0.34}, {"state": "the path's end", "is": "a minimum", "energy_eV": -1.51, "lengths_Å": {"H99–C103": 1.1, "Mg102–O98": 1.9, "O98–H99": 2.52, "Mg102–O96": 2.05, "Mg102–C103": 3.58, "Mg102–C104": 2.96, "Mg102–C105": 3.22, "Mg102–C106": 3.92, "Mg102–C107": 4.1}, "bonded_neighbours_Å": {"O96": "H97 0.98, Si72 1.66, Mg102 2.05", "O98": "Si74 1.57, Mg102 1.90", "H99": "C103 1.10", "Mg102": "O98 1.90, O96 2.05, C116 2.33, C117 2.36, C115 2.36, C113 2.39, C114 2.39", "C103": "H108 1.10, H99 1.10, C107 1.49, C104 1.49", "C104": "H109 1.08, C105 1.35, C103 1.49", "C105": "H110 1.08, C104 1.35, C106 1.46", "C106": "H111 1.08, C107 1.35, C105 1.46", "C107": "H112 1.08, C106 1.35, C103 1.49"}, "hirshfeld_charges_e": {"O96": -0.24, "O98": -0.43, "H99": 0.06, "Mg102": 0.48, "C103": -0.06, "C104": -0.03, "C105": -0.04, "C106": -0.04, "C107": -0.03}, "gap_eV": {"r²SCAN+rVV10": 3.2, "HSE06-D3(BJ)": 4.04}, "dipole_e_Å": 0.14}, {"state": "the surface after the step", "is": "a minimum", "lengths_Å": {"Mg102–O98": 1.88, "Mg102–O96": 2.05}, "stiff_vibrations_per_cm": [3743], "bonded_neighbours_Å": {"O96": "H97 0.97, Si72 1.67, Mg102 2.05", "O98": "Si74 1.57, Mg102 1.88", "Mg102": "O98 1.88, O96 2.05, C117 2.33, C113 2.34, C116 2.35, C114 2.37, C115 2.39"}, "hirshfeld_charges_e": {"O96": -0.23, "O98": -0.44, "Mg102": 0.52}, "gap_eV": {"r²SCAN+rVV10": 4.24, "HSE06-D3(BJ)": 4.87}, "band_edges_from_the_vacuum_eV": {"r²SCAN+rVV10": {"highest_filled": -5.92, "lowest_empty": -1.67}, "HSE06-D3(BJ)": {"highest_filled": -6.36, "lowest_empty": -1.49}}, "dipole_e_Å": -0.27}, {"state": "the leaving gas", "is": "a molecule of C₅H₆", "lengths_Å": {"H99–C103": 1.1}, "bonded_neighbours_Å": {"H99": "C103 1.10", "C103": "H99 1.10, H108 1.10, C104 1.50, C107 1.50", "C104": "H109 1.08, C105 1.35, C103 1.50", "C105": "H110 1.08, C104 1.35, C106 1.46", "C106": "H111 1.08, C107 1.35, C105 1.46", "C107": "H112 1.08, C106 1.35, C103 1.50"}, "hirshfeld_charges_e": {"H99": 0.06, "C103": -0.07, "C104": -0.05, "C105": -0.06, "C106": -0.06, "C107": -0.05}, "homo_lumo_gap_eV": {"r²SCAN+rVV10": 4.14, "HSE06-D3(BJ)": 4.99}}]}, "structures": {"about": "Positions in Å of the reacting groups and the atoms that hold them, with the vacuum along +z. The slab is periodic in its plane, so two bonded atoms may be printed a cell apart. The minima and saddles are r²SCAN+rVV10's.", "the path's start": "Si72 8.48 6.54 14.70; Si74 7.34 1.96 14.80; O96 7.43 5.85 15.76; H97 7.81 5.72 16.67; O98 7.16 3.05 15.99; H99 7.36 2.86 16.96; Mg102 5.82 4.62 16.21; C103 7.15 3.01 18.78; C104 5.95 3.75 18.64; C105 6.30 5.12 18.49; C106 7.72 5.21 18.56; C107 8.23 3.92 18.74; H108 7.21 1.95 18.99; H109 4.95 3.36 18.71; H110 5.61 5.96 18.51; H111 8.30 6.13 18.60; H112 9.28 3.66 18.83; C113 3.46 4.04 16.05; C114 3.53 5.45 16.23; C115 4.22 5.99 15.12; C116 4.57 4.93 14.25; C117 4.10 3.72 14.83; H118 3.02 3.33 16.74; H119 3.17 6.00 17.08; H120 4.43 7.04 14.96; H121 5.08 5.02 13.30; H122 4.19 2.73 14.40", "the saddle": "Si72 8.49 6.57 14.70; Si74 7.33 1.99 14.83; O96 7.44 5.90 15.78; H97 7.85 5.80 16.67; O98 7.17 3.06 16.01; H99 7.40 2.96 17.23; Mg102 5.89 4.58 16.11; C103 7.41 3.15 18.60; C104 6.16 3.88 18.63; C105 6.45 5.24 18.59; C106 7.88 5.39 18.62; C107 8.45 4.13 18.67; H108 7.51 2.13 18.94; H109 5.17 3.44 18.67; H110 5.73 6.05 18.59; H111 8.41 6.34 18.66; H112 9.51 3.92 18.69; C113 3.53 3.99 16.11; C114 3.62 5.40 16.34; C115 4.23 5.98 15.20; C116 4.52 4.95 14.27; C117 4.08 3.73 14.83; H118 3.13 3.26 16.79; H119 3.30 5.92 17.23; H120 4.42 7.04 15.06; H121 4.96 5.08 13.29; H122 4.15 2.75 14.36", "the path's end": "Si72 8.51 6.67 14.68; Si74 7.34 2.03 14.87; O96 7.38 6.12 15.76; H97 7.59 6.45 16.66; O98 7.24 3.09 16.02; H99 8.91 4.34 17.44; Mg102 6.05 4.57 15.92; C103 8.61 4.77 18.41; C104 7.16 4.57 18.67; C105 6.57 5.77 18.87; C106 7.59 6.82 18.75; C107 8.78 6.25 18.48; H108 9.23 4.26 19.16; H109 6.68 3.59 18.71; H110 5.53 5.95 19.09; H111 7.39 7.88 18.86; H112 9.73 6.76 18.33; C113 3.76 3.97 16.26; C114 3.87 5.37 16.50; C115 4.27 5.99 15.29; C116 4.42 4.98 14.30; C117 4.10 3.73 14.90; H118 3.48 3.21 16.98; H119 3.65 5.87 17.43; H120 4.43 7.05 15.14; H121 4.70 5.13 13.27; H122 4.12 2.77 14.41"}, "notes_on_the_results": {"doubts": ["The path starts where Mg102–C103, Mg102–C106 and Mg102–C107 parted already. No path up to there was converged, so a higher saddle may come first."]}, "run_times": ["search for the step's paths with the learned potential PET-MAD and D3(BJ) (122 atoms): 6,218 s on 16 vCPUs (AMD EPYC).", "first guesses at the step's saddles with the learned potential PET-MAD and D3(BJ) (122 atoms): 584 s on 16 vCPUs (AMD EPYC).", "searches for saddles and their ends with a learned potential, and not DFT, 3 runs (122 atoms): 42 to 352 s each on one shared H100.", "relaxations with a learned potential, and not DFT, 2 runs (111 to 122 atoms): 38 to 51 s each on one shared H100.", "checks of the proposed structures with the learned potential PET-MAD and D3(BJ), 2 runs (122 atoms): 69 to 2,077 s each on 8 vCPUs (AMD EPYC, Intel Xeon).", "search for the lowest product with the learned potential PET-MAD and D3(BJ) (122 atoms): 532 s on 16 vCPUs (Intel Xeon).", "single points of a molecule or a capped cluster in HSE06-D3(BJ), ωB97M-V, r²SCAN+rVV10, in a triple-zeta basis, in PySCF, 3 runs (11 to 22 atoms): 50 to 201 s each on 8 vCPUs (AMD EPYC).", "single points of a molecule or a capped cluster in HSE06-D3(BJ), ωB97M-V, r²SCAN+rVV10, in a triple-zeta basis, in PySCF, 4 runs (21 to 33 atoms): 208 to 396 s each on 16 vCPUs (AMD EPYC, Intel Xeon)."]}